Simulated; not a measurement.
{"formula": "ScZr2AlC", "space_group": "P4/mmm", "property": "relaxed structure and formation energy", "method": {"name": "r²SCAN", "program": "dft", "known_error": "On alloys and other crystals with few anions or none in our tests, it missed measured formation enthalpies by 0.05 eV per atom and volumes by 1.5% on average. Its competing phases and elements may have used any of our builds. Put on one zero, their energies agreed within 0.13 meV per atom in nine of ten, but about one magnetic run in fifty ended in another state."}, "notes": ["A learned potential took the relaxation's first steps, and DFT finished it. No distortion of lower symmetry was looked for, except any that an order of spins or orbitals brings, so the crystal may be unstable against one.", "The hull is built from a list of measured and predicted phases of these elements, in the same method. Most of those were relaxed by a learned potential and then loosely by DFT, which in a few left the potential's cell as it was.", "In our tests the cohesive energies of 22 transition metals missed by 0.4 eV per atom on average, and a compound carries its elements' errors in proportion.", "The states at the Fermi level are averaged over about 0.1 eV.", "Our list of phases has no other structure of this formula, so none was compared."], "values": {"formation_energy_eV_per_atom": -0.646, "energy_above_hull_meV_per_atom": 41, "cohesive_energy_eV_per_atom": 5.97, "band_gap_eV": 0.0, "states_at_fermi_level_per_eV_per_atom": 0.43, "unenhanced_sommerfeld_coefficient_mJ_per_K2_per_mol_of_atoms": 1.0, "density_g_per_cm3": 4.84, "volume_Å3_per_atom": 18.28, "magnetic_order": "none", "dimensions_of_bonding": 3, "is_polar": false, "nearest_neighbours_Å": {"Sc–C": 2.23, "Zr–C": 2.26, "Zr–Al": 3.18}, "neighbours": {"Sc": "2 C at 2.23 Å (180° apart), 8 Zr at 3.18 Å and 4 Al at 3.20 Å", "Zr": "2 C at 2.26 Å (180° apart), 4 Sc at 3.18 Å, 4 Al at 3.18 Å and 4 Zr at 3.20 Å", "Al": "8 Zr at 3.18 Å and 4 Sc at 3.20 Å [cuboctahedron]", "C": "2 Sc at 2.23 Å and 4 Zr at 2.26 Å [CSc₂Zr₄ octahedron]"}, "lowest_mixture_of_other_formulas": [{"formula": "Zr3C2", "space_group": "Fddd", "share_of_atoms": 0.333, "formation_energy_eV_per_atom": -0.885, "structure_is_from": "OQMD"}, {"formula": "Sc3AlC", "space_group": "Pm-3m", "share_of_atoms": 0.333, "formation_energy_eV_per_atom": -0.695, "structure_is_from": "the Materials Project"}, {"formula": "Zr4Al3", "space_group": "P6/mmm", "share_of_atoms": 0.28, "formation_energy_eV_per_atom": -0.512, "structure_is_from": "the Materials Project"}, {"formula": "Zr3Al", "space_group": "Pm-3m", "share_of_atoms": 0.053, "formation_energy_eV_per_atom": -0.309, "structure_is_from": "the Materials Project"}], "energy_above_that_mixture_meV_per_atom": 41}, "structure": {"cell": {"a": 4.529, "c": 4.456}, "sites": [["Sc", "1a", 0, 0, 0], ["Zr", "2e", 0, 0.5, 0.5], ["Al", "1c", 0.5, 0.5, 0], ["C", "1b", 0, 0, 0.5]], "relaxed_in": "r²SCAN", "before_relaxation": {"source": "a calculated one from the Alexandria database", "space_group": "P4/mmm", "cell": {"a": 4.546, "c": 4.465}, "sites": [["Sc", "1a", 0, 0, 0], ["Zr", "2e", 0, 0.5, 0.5], ["Al", "1c", 0.5, 0.5, 0], ["C", "1b", 0, 0, 0.5]]}}, "notes_on_the_results": {"notes": ["The formation energy is relative to hcp Sc (ferromagnetic in r²SCAN, unlike the real metal; the moments lower that metal by about 40 meV per Sc atom), ω-Zr (lower in r²SCAN than its usual form), fcc Al and graphite.", "No lower state came from starting with parallel or opposed spins."]}, "run_times": {"relaxation_and_ground_state": ["The learned potential PET-MAD, first guess at the structure, which DFT may not use (5 atoms): 9 s on 4 vCPUs (Intel Xeon).", "r²SCAN single point, 13 runs: from 6 s (5 atoms, 5×5×5 k-mesh, spin-polarised) to 17 s (10 atoms, 180 k-points, spin-polarised, light settings) on 4 vCPUs (AMD EPYC), summing to 2.2 min.", "r²SCAN relaxation (5 atoms, 384 k-points, 4 steps): 9 s on 4 vCPUs (AMD EPYC).", "r²SCAN single point with band energies (5 atoms, 432 k-points, bands at 229 k-points): 13 s on 4 vCPUs (AMD EPYC).", "Together these used 11 vCPU-minutes."]}}